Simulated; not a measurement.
{"formula": "CeAsS", "space_group": "Pnma", "property": "a calculation that gave no result", "of": {"calculation": "the Raman spectrum"}, "method": {"name": "the Raman spectrum, for the crystal as relaxed in r²SCAN", "program": "dft"}, "notes": ["The remaining notes are on the crystal's structure and ground state.", "r²SCAN leaves the 4f electron of trivalent Ce at the Fermi level, which can make an insulator a metal. A partly filled 4f shell has several states in r²SCAN, and a calculation can end in one that is up to 0.1 eV per atom above the lowest.", "r²SCAN can give a metal moments that are too large, or that the real one lacks, and can choose the wrong order."], "caution": "The crystal's structure or ground state is in some doubt; see the notes after the results.", "structure": {"cell": {"a": 17.456, "b": 3.956, "c": 4.002}, "sites": [["Ce", "4c", 0.146, 0.25, 0.2356], ["As", "4c", 0.0025, 0.25, 0.703], ["S", "4c", 0.3146, 0.25, 0.2351]], "relaxed_in": "r²SCAN", "starting_structure": "a calculated one from the Materials Project"}, "ground_state": {"method": "r²SCAN", "program": "dft", "energy_above_hull_meV_per_atom": 0, "magnetic_order": "antiferromagnetic", "kind_of_order_is_decided_in_this_method": false}, "notes_on_the_results": {"notes": ["The electrons, or their response, did not reach self-consistency.", "The remaining notes are on the crystal's structure and ground state.", "The magnetic order is undecided, since the states that were compared may fill their orbitals differently."]}, "run_times": {"this_calculation": ["r²SCAN finite-difference Γ-point phonons with their ground state, with its SCF unconverged, 2 runs (24 atoms, 180 k-points, spin-polarised): 6.4 to 12 min each on 16 vCPUs (Intel Xeon)."]}}